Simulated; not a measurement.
{"formula": "PtSe2", "space_group": "P-3m1", "property": "a calculation that gave no result", "of": "the optical frequencies, with the atoms that move in each", "method": {"name": "lattice dynamics at Γ, starting from the crystal as relaxed in HSE06+D3", "program": "our DFT code", "in_general": "The harmonic frequencies at the zone centre of the primitive cell are calculated in the ground state's own method and magnetic order, for a metal or an insulator. They leave out the longitudinal shift, anharmonicity and the rest of the zone, so they can't show that a crystal is stable. Against 15 or more crystals' measurements, r²SCAN's and HSE06's highest frequency was typically 2 or 3% off, more if soft. Our DFT code gives the force constants, or VASP the forces on displaced atoms, from which our own scripts take them. The scripts impose the crystal's symmetry and the acoustic sum rule, and find the modes."}, "notes": ["Its times may leave out other runs that it had begun."], "structure": {"cell": {"a": 3.717, "c": 4.782}, "sites": [["Pt", "1a", 0, 0, 0], ["Se", "2d", "1/3", "2/3", 0.2645]], "relaxed_in": "HSE06+D3", "starting_structure": "a measured one from the Crystallography Open Database"}, "notes_on_the_results": {"notes": ["It was stopped before it finished."]}, "run_times": {"this_calculation": ["Our DFT code, HSE06+D3 finite-difference Γ-point phonons with their ground state, unfinished (3 atoms, 3,888 k-points): 5.3 h on 16 vCPUs (AMD EPYC)."]}}